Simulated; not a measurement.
{"formula": "NiHfTeO6", "space_group": "P-31c", "property": "orbital make-up of the electronic states", "method": {"name": "r²SCAN+U (U = 2.4 eV on Ni), with Löwdin's projections of the states", "program": "our DFT code", "known_error": "In our tests on eleven compounds of Cr to Ni, VASP's U, which acts on other orbitals than our DFT code's, gave the d states 1 to 9 points more of the valence edge, in one made the lowest empty state another band's, and moved the d states' centre up by up to 0.4 eV and the anion's p down by up to 0.6 in the five where those were compared, while another choice of orbitals often changes a share by 10 to 60% of itself."}, "notes": ["Our DFT code projects the states on free atoms' orbitals, made orthogonal by Löwdin's method, and our own script averages over energy, so counts and shares are approximate.", "A shell's centre is the mean energy of the middle 80% of its filled states, over all its element's atoms, and its marks are the means around their 10% and 90% points. Its count includes its share of the bonds, so a formally empty shell has one too.", "What a shell has below the lowest energy that is counted, as in the 2s bands of N, O and F, is left out, so its count can be short.", "Energies are from the valence-band top, and states are counted down to −12 eV, or −17 for Te 5s. A shell may have gaps between its marks, so its centre is a mean and needn't be a level. Weight in a distant band can pull a mark far out, and the centre too.", "The U lowers the filled states of the shell that it acts on and raises the empty ones, so these figures depend on its size.", "The shares of the highest filled and the lowest empty state are means over any states that are degenerate with them. Those within 0.3 eV can differ, since a flatter band nearby can outweigh that state.", "The rest of the states lies in shells that aren't named, such as most elements' outer s, or in no orbital, as between the atoms. At the lowest empty state it is so large that the named shells are a poor description. Most metals' empty p shells aren't projected on, so their neighbours' counts and shares take in part of that weight.", "These states are calculated without spin–orbit coupling, which would split Hf 5d and Te 5p.", "The remaining notes are on the crystal's structure and ground state.", "In our tests on oxides of divalent Mn or Ni, the gap in r²SCAN with a U was mostly too narrow, by up to 1.8 eV.", "r²SCAN+U can choose the wrong magnetic order, or give one to a crystal that really has none."], "structure": {"cell": {"a": 5.247, "c": 8.796}, "sites": [["Ni", "2b", 0, 0, 0], ["Hf", "2c", "1/3", "2/3", 0.25], ["Te", "2d", "2/3", "1/3", 0.25], ["O", "12i", 0.0222, 0.3596, 0.6305]], "relaxed_in": "r²SCAN+U (U = 2.4 eV on Ni)", "starting_structure": "a calculated one from the Alexandria database"}, "values": {"filled_shells": {"Ni 3d": {"electrons_per_atom": 8.2, "centre_eV": -2.67, "lower_mark_eV": -4.9, "upper_mark_eV": -1.1}, "Hf 5d": {"electrons_per_atom": 1.6, "centre_eV": -3.39, "lower_mark_eV": -6.0, "upper_mark_eV": -1.1}, "Te 5s": {"electrons_per_atom": 0.7, "centre_eV": -9.36, "lower_mark_eV": -9.9, "upper_mark_eV": -7.5}, "Te 5p": {"electrons_per_atom": 1.2, "centre_eV": -5.5, "lower_mark_eV": -6.1, "upper_mark_eV": -3.5}, "O 2p": {"electrons_per_atom": 5.0, "centre_eV": -2.51, "lower_mark_eV": -5.6, "upper_mark_eV": -0.6}}, "shares_within_0.3_eV_of_the_valence_band_top_percent": {"O 2p": 91, "Ni 3d": 7, "Hf 5d": 1, "the rest": 1}, "shares_within_0.3_eV_of_the_conduction_band_bottom_percent": {"O 2p": 29, "Te 5s": 24, "Hf 5d": 8, "Ni 3d": 2, "the rest": 37}, "shares_of_the_highest_filled_state_percent": {"O 2p": 89, "Ni 3d": 9, "Hf 5d": 1, "the rest": 1}, "shares_of_the_lowest_empty_state_percent": {"O 2p": 25, "Te 5s": 24, "Hf 5d": 7, "the rest": 45}}, "ground_state": {"method": "r²SCAN+U", "program": "our DFT code", "energy_above_hull_meV_per_atom": 129, "magnetic_order": "antiferromagnetic"}, "run_times": {"this_property": ["Our DFT code, r²SCAN+U single point with density of states (18 atoms, 108 k-points, 1,008-point k-mesh for the density of states, spin-polarised): 52 s on 16 vCPUs (AMD EPYC)."]}}